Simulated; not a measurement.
{"formula": "BaPbSn", "space_group": "P3m1", "property": "refractive index and optical absorption", "method": {"name": "r²SCAN by independent particles, moved to HSE06's gap, without excitons, local fields, phonons or spin–orbit coupling", "program": "dft", "known_error": "In our test on PbTe, whose gap spin–orbit coupling nearly closes, this method falsely made it a solar cell of 28% efficiency."}, "notes": ["Coordinates of k are in the reciprocal axes of the conventional cell.", "The remaining notes are on the crystal's structure and ground state.", "Without spin–orbit coupling, the gap in r²SCAN of a compound of Pb, Bi or Po can be far wider than the real one, as it is in PbTe and Bi₂Te₃.", "With spin–orbit coupling a gap in r²SCAN is usually too narrow, so it needn't be nearer the real one than the gap without."], "caution": "Some of these results are doubtful; see the notes after them.", "structure": {"cell": {"a": 4.82, "c": 5.527}, "sites": [["Ba", "1a", 0, 0, 0], ["Pb", "1b", "1/3", "2/3", 0.3974], ["Sn", "1c", "2/3", "1/3", 0.6171]], "relaxed_in": "r²SCAN", "starting_structure": "a calculated one from the Alexandria database"}, "values": {"refractive_index_at_long_wavelengths": 7.19, "electronic_permittivity": 51.7, "refractive_index_at_589_nm": 4.03, "refractive_index_at_589_nm_by_polarisation": {"across c": 4.31, "along c": 3.42}, "birefringence_at_long_wavelengths": 2.952, "birefringence_at_589_nm": 0.887, "abbe_number": null, "onset_of_direct_absorption_at_1_per_μm_eV": 0.23, "onset_above_band_gap_eV": 0.04, "onset_of_direct_absorption_at_10_per_μm_eV": 0.27, "direct_absorption_at_589_nm_per_μm": 55, "efficiency_of_an_ideal_solar_cell_0.5_μm_thick_by_direct_absorption_percent": 1.3}, "ground_state": {"method": "r²SCAN", "program": "dft", "energy_above_hull_meV_per_atom": 7, "magnetic_order": "none"}, "notes_on_the_results": {"notes": ["Spin–orbit coupling takes much of HSE06's gap, so this spectrum, which lacks it, may be far from the real one.", "Every transition is moved up by 0.03 eV, which makes the least direct gap 0.23 eV, as in HSE06. The band gap in HSE06 is 0.19 eV, and without phonons nothing is absorbed between the two.", "The transition across r²SCAN's least direct gap, at a point near k = (0.15, 0, 0.28), is allowed: its Kane energy 2|p|²/m is 2.07 eV, as a mean over polarisations (2.0 across c and 2.2 along c).", "Up to 7 eV, the mean ε₂, smoothed by 0.1 eV, has peaks of 38 at 0.4 eV and 22 at 2.3 eV.", "Light of 589 nm lies above the direct gap, so the index there is the real part of a complex one, which we haven't tested and which can change fast with the wavelength. The mean index doesn't rise from 656 nm to 486, where it is 4.19 and 3.43, so it has no Abbe number.", "Sunlight (AM1.5G) offers 69.0 mA/cm² above the band gap of 0.19 eV, of which a film 500 nm thick on a mirror, with no reflection at its front, absorbs 69.0. With only the radiative loss of a perfect absorber with that gap, a film's efficiency would be 1.3%.", "Spin–orbit coupling, which is left out, leaves little or no band gap, and may move the onsets too. A solar cell's efficiency could be far from this one.", "The onsets share the error of HSE06's gap. In our tests on 27 semiconductors to which it gave under 1 eV, HSE06 missed the measured gap by 0.2 eV on average."]}, "run_times": {"this_property": ["HSE06 single point with band energies, 5 runs (3 atoms, 144 k-points): from 18 s (bands at 14 k-points) to 42 s (bands at 15 k-points) on 16 vCPUs (Intel Xeon), summing to 2.2 min.", "r²SCAN single point with independent-particle optics (3 atoms, 448 k-points, 44 bands, k·p interpolation between the k-points): 31 s on 4 vCPUs (Intel Xeon).", "r²SCAN single point with independent-particle optics (3 atoms, 448 k-points, 1 k-point for the optics, 10 empty bands): 27 s on 4 vCPUs (Intel Xeon).", "Together these used 40 vCPU-minutes."]}}